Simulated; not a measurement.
{"formula": "Ba2Au6ZnSn", "space_group": "C2/m", "property": "orbital make-up of the electronic states", "method": {"name": "r²SCAN, with Löwdin's projections of the states", "program": "our DFT code", "known_error": "In our tests on 61 crystals, our DFT code and VASP agreed within 0.05 eV on a centre and 1 point on a share nine times in ten, but another choice of orbitals often changes a share by 10 to 60% of itself, and typically moves a centre by 0.1 eV, or by 0.3 for an early metal's d and 0.7 for a metal's p."}, "notes": ["Our DFT code projects the states on free atoms' orbitals, made orthogonal by Löwdin's method, and our own script averages over energy, so counts and shares are approximate.", "A shell's centre is the mean energy of the middle 80% of its filled states, over all its element's atoms, and its marks are the means around their 10% and 90% points. Its count includes its share of the bonds, so a formally empty shell has one too.", "In our tests against measurement (in arXiv:1505.05245 and arXiv:2007.11150), r²SCAN put the d states of Zn and Cd 1.6 to 3.2 eV too high.", "Energies are from the Fermi level, and states are counted down to −12 eV, or −17 for Ba 5p, Zn 3d, Sn 5s and Sn 5p. A shell may have gaps between its marks, so its centre is a mean and needn't be a level. Weight in a distant band can pull a mark far out, and the centre too.", "Densities of states are of both spins, and are converged to about 5%, except beside narrow peaks and in dips. Those at the Fermi level are averaged over about 0.1 eV, so beside a steep edge they take in its tail.", "The empty d shell of Ba is projected on for the shares, and not for the counts.", "The d shell of Ba is wide enough to take in part of the neighbours' states, so its weight at the Fermi level can be too high.", "These states are calculated without spin–orbit coupling, which would split Au 5d, Ba 5p and Sn 5p."], "caution": "Some of these results are doubtful; see the notes after them.", "structure": {"cell": {"a": 12.604, "b": 6.298, "c": 8.466, "beta": 129.57}, "sites": [["Ba", "4i", 0.2508, 0, 0.6984], ["Au", "4i", 0.2453, 0, 0.119], ["Au", "8j", 0.0275, 0.2388, 0.7819], ["Zn", "2a", 0, 0, 0], ["Sn", "2d", 0, 0.5, 0.5]], "relaxed_in": "r²SCAN", "starting_structure": "a calculated one from the Alexandria database"}, "values": {"filled_shells": {"Ba 5p": {"electrons_per_atom": 6.0, "centre_eV": -14.13, "lower_mark_eV": -14.2, "upper_mark_eV": -14.1}, "Au 5d": {"electrons_per_atom": 9.8, "centre_eV": -4.54, "lower_mark_eV": -5.9, "upper_mark_eV": -3.4}, "Zn 3d": {"electrons_per_atom": 10.0, "centre_eV": -7.56, "lower_mark_eV": -8.0, "upper_mark_eV": -6.4}, "Sn 5s": {"electrons_per_atom": 1.6, "centre_eV": -7.77, "lower_mark_eV": -9.6, "upper_mark_eV": -1.7}, "Sn 5p": {"electrons_per_atom": 3.3, "centre_eV": -3.26, "lower_mark_eV": -6.7, "upper_mark_eV": -0.6}}, "states_at_the_fermi_level_per_eV_per_atom": 0.31, "mean_states_per_eV_per_atom_in_ranges_from_the_fermi_level": {"−1.5 to 0 eV": 0.32, "−0.3 to 0 eV": 0.31, "0 to 0.3 eV": 0.32, "0 to 1.5 eV": 0.45}, "shares_at_the_fermi_level_percent": {"Ba 5d": 28, "Sn 5p": 15, "Au 5d": 11, "Sn 5s": 2, "the rest": 45}, "states_at_the_fermi_level_per_eV_per_atom_of_its_element": {"Ba 5d": 0.43, "Au 5d": 0.055, "Zn 3d": 0.008, "Sn 5s": 0.066, "Sn 5p": 0.45}}, "ground_state": {"method": "r²SCAN", "program": "our DFT code", "energy_above_hull_meV_per_atom": 74, "magnetic_order": "none"}, "notes_on_the_results": {"notes": ["Within 1.5 eV of the Fermi level the density of states, per eV and atom and averaged over about 0.1 eV, is highest (0.57) at +1.40 eV. Within 1.5 eV of the Fermi level it is lowest (0.27) at −1.00 eV.", "The rest of the states lies in shells that aren't named, such as most elements' outer s, or in no orbital, as between the atoms. At the Fermi level it is so large that the named shells are a poor description. Most metals' empty p shells aren't projected on, so their neighbours' counts and shares take in part of that weight."]}, "run_times": {"this_property": ["Our DFT code, r²SCAN single point with density of states, 2 runs (10 atoms, 7×7×7 k-mesh, 13×13×13 k-mesh for the density of states): 73 s to 1.7 min each on 16 vCPUs (Intel Xeon).", "Of these, the runs added for the analysis of the shells (methods run: r²SCAN) used 19 vCPU-minutes.", "Of these, the runs added for the analysis of the Fermi level (methods run: r²SCAN) used 27 vCPU-minutes.", "A calculation may also rest on runs that weren't added for it."]}}